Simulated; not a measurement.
{"formula": "Ca2Pt2Au", "space_group": "C2/c", "property": "electric field gradients and quadrupole couplings", "method": {"name": "r²SCAN", "program": "dft", "known_error": "These runs use's own PAW data, which differ from the ground state's."}, "notes": ["The gradients are for atoms at rest. Vzz is the tensor's principal value of largest size. A coupling is the size of eQVzz/h, for the isotope's tabulated quadrupole moment Q (Stone, IAEA, INDC(NDS)-0833, 2021).", "Spin–orbit coupling is left out, which can move the gradients at and beside Pt and Au. In our tests it moved some heavy elements' by next to nothing, and Bi's in Bi₂Se₃ by over half.", "We haven't compared a gradient at Pt with measurement, so the known error doesn't cover it."], "caution": "Some of these results are doubtful; see the notes after them.", "structure": {"cell": {"a": 9.715, "b": 5.511, "c": 8.272, "beta": 106.23}, "sites": [["Ca", "8f", 0.1511, 0.1432, 0.1517], ["Pt", "8f", 0.1323, 0.364, 0.5041], ["Au", "4e", 0, 0.6849, 0.25]], "relaxed_in": "r²SCAN", "starting_structure": "a calculated one from the Alexandria database"}, "values": {"sites": {"Ca": {"Vzz_1e21_V_per_m2": 1.91, "asymmetry": 0.6, "isotope": "43Ca", "quadrupole_coupling_size_MHz": 1.88, "highest_NQR_line_MHz": 0.388}, "Pt": {"Vzz_1e21_V_per_m2": 32.6, "asymmetry": 0.87}, "Au": {"Vzz_1e21_V_per_m2": -25.1, "asymmetry": 0.22, "Vzz_axis": "at 18° to its shortest bond (to Pt)", "isotope": "197Au", "quadrupole_coupling_size_MHz": 332, "highest_NQR_line_MHz": 168}}}, "ground_state": {"method": "r²SCAN", "program": "dft", "energy_above_hull_meV_per_atom": 34, "magnetic_order": "none"}, "notes_on_the_results": {"notes": ["By Löwdin's projections in the DFT code, Au's d orbitals hold 9.68 electrons, and dxy + dx²−y² − (dxz + dyz)/2 − dz² is +0.05, with z along the axis of Vzz. These counts move charge from anions to cations, so they compare only between sites with like neighbours, and to about 0.03 electron. A positive imbalance makes Vzz more positive, but uneven p orbitals, which aren't counted, often outweigh it.", "The gradient at Pt is what is left of large parts that cancel.", "The gradient at Au is less sure than the known error says. Those of linear gold(I) were 11 to 38% too small, and those of square-planar gold(III) up to 1.9 mm/s off, most of all where the measured one is near zero.", "At Ca and Pt, a coarser mesh of k-points may change the gradient by up to a quarter, or by 0.04 × 10²¹ V/m² where it is small.", "Where the asymmetry is near 1, Vzz's sign and axis say little."]}, "run_times": {"this_property": ["r²SCAN single point with electric field gradients (10 atoms, 1,920 k-points): 2.9 min on 16 vCPUs (Intel Xeon).", "r²SCAN single point with electric field gradients on a coarser k-mesh as a check (10 atoms, 1,008 k-points): 4.1 min on 4 vCPUs (Intel Xeon).", "r²SCAN single point (10 atoms, 405 k-points): 19 s on 16 vCPUs (AMD EPYC).", "Together these used 68 vCPU-minutes."]}}